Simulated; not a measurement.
{"formula": "SrPdPuS3", "space_group": "P2_1/m", "property": "magnetic ground state among collinear orders", "method": {"name": "r²SCAN", "program": "dft", "known_error": "On compounds of Ce, Yb and the actinides in our tests, it told rightly whether a magnet has a net moment or is an antiferromagnet in 29 of 41, and gave moments to 30 of 43 that have no magnetic order."}, "notes": ["The moments are spins alone, and a site's is that within a sphere whose radius is about 0.4 of its atom's shortest bond.", "A label such as S1 counts that element's sites, in the structure's order.", "The values with spin–orbit coupling rest on a further run, with no atom moved and the spins started along c. All the others leave it out. A small change in an actinide's spin doesn't show that the coupling matters little.", "The polarisation is averaged over about 0.1 eV.", "A partly filled 5f shell has several states in r²SCAN, and a calculation can end in one that is up to 0.1 eV per atom above the lowest, with another gap and another ranking of the magnetic orders. In our tests, r²SCAN's volumes for metals with moments on plutonium ran from 6% too small to 10% too large.", "The moments on plutonium are the spins alone, without the orbital moment, which opposes the spin and is usually as large or larger. The real moments on plutonium, and their order, may be quite different, and in many such metals they vanish. With five 5f electrons plutonium's real moment is about 1 μB at most, and with six it is zero, so a larger spin here doesn't mean a larger real moment.", "DFT can miss strong correlation in the 5f bands of plutonium, so the real states at the Fermi level may be quite different.", "r²SCAN can give a metal moments that are too large, or that the real one lacks, and can choose the wrong order."], "caution": "Some of these results are doubtful; see the notes after them.", "values": {"magnetic_order": "ferromagnetic", "kind_of_order_is_decided_in_this_method": false, "net_moment_μB_per_formula_unit": 4.51, "magnetisation_T": 0.37, "site_moments_μB": {"Pd": -0.08, "Pu": 4.41, "S1": -0.06, "S2": -0.07, "S3": -0.07}, "spin_polarisation_at_fermi_level_percent": 87, "with_spin_orbit": {"sizes_of_spin_moments_μB": {"Pu": 4.23}, "net_spin_moment_μB_per_formula_unit": 4.29}, "without_it_on_the_same_k_points": {"sizes_of_spin_moments_μB": {"Pu": 4.41}, "net_spin_moment_μB_per_formula_unit": 4.52}, "list_of_orders": [{"order": "spins opposed in none of the Pu–Pu pairs at 4.00 Å, none at 4.17 Å, all at 6.99 Å and all at 7.06 Å", "energy_meV_per_magnetic_atom": -17.6}, {"order": "parallel spins", "energy_meV_per_magnetic_atom": 0}, {"order": "spins opposed in none of the Pu–Pu pairs at 4.00 Å, none at 4.17 Å, all at 6.99 Å and none at 7.06 Å", "energy_meV_per_magnetic_atom": 1.4}, {"order": "spins opposed in none of the Pu–Pu pairs at 4.00 Å, all at 4.17 Å, none at 6.99 Å and none at 7.06 Å", "energy_meV_per_magnetic_atom": 9.7}, {"order": "spins opposed in all of the Pu–Pu pairs at 4.00 Å, half at 4.17 Å, half at 6.99 Å and half at 7.06 Å", "energy_meV_per_magnetic_atom": 42}]}, "structure": {"cell": {"a": 8.275, "b": 3.998, "c": 8.837, "beta": 105.64}, "sites": [["Sr", "2e", 0.193, 0.25, 0.2293], ["Pd", "2e", 0.1079, 0.25, 0.5566], ["Pu", "2e", 0.6811, 0.25, 0.173], ["S", "2e", 0.1006, 0.25, 0.8613], ["S", "2e", 0.5613, 0.25, 0.8434], ["S", "2e", 0.7544, 0.25, 0.4867]], "relaxed_in": "r²SCAN", "starting_structure": "a calculated one from the Alexandria database"}, "ground_state": {"method": "r²SCAN", "program": "dft", "energy_above_hull_meV_per_atom": 73}, "notes_on_the_results": {"notes": ["By their coarse meshes of k-points, the list's energies can be several meV off.", "The magnetic order is undecided, since the states that were compared may fill their orbitals differently. The values are for the one that ends lowest.", "This is the lowest state found from nine collinear starts. The list's distances and energies, per Pu, are from rougher runs with fewer k-points, on the structure relaxed from parallel spins. With the two compared states relaxed and with the full k-points, the best other state lies 7.9 meV per Pu higher. The list leaves out further states, from +17.7 up.", "The list has an opposed order 17.6 meV per Pu below parallel spins, and no final run has, so they probably reached different fillings of the orbitals. So the order is in doubt, and the final runs' difference needn't be a coupling of the spins."]}}